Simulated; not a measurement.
{"formula": "SrInAs", "space_group": "P3m1", "property": "electric field gradients and quadrupole couplings", "method": {"name": "r²SCAN+rVV10", "program": "dft", "known_error": "In our tests on 74 crystals, 83 quadrupole couplings of various elements lay typically 10% from the measured ones, and within 25% four times in five, though small ones can be far off."}, "notes": ["The gradients are for atoms at rest. Vzz is the tensor's principal value of largest size. A coupling is the size of eQVzz/h, for the isotope's tabulated quadrupole moment Q (Stone, IAEA, INDC(NDS)-0833, 2021).", "Spin–orbit coupling is left out, which can move the gradients at and beside In. In our tests it moved some heavy elements' by next to nothing, and Bi's in Bi₂Se₃ by over half."], "caution": "The crystal's structure or ground state is in some doubt; see the notes after the results.", "values": {"sites": {"Sr": {"Vzz_1e21_V_per_m2": 1.97, "asymmetry": 0.0, "isotope": "87Sr", "quadrupole_coupling_size_MHz": 14.5, "highest_NQR_line_MHz": 2.42}, "In": {"Vzz_1e21_V_per_m2": -11.9, "asymmetry": 0.0, "isotope": "115In", "quadrupole_coupling_size_MHz": 223, "highest_NQR_line_MHz": 37.2}, "As": {"Vzz_1e21_V_per_m2": -2.73, "asymmetry": 0.0, "Vzz_axis": "along c", "isotope": "75As", "quadrupole_coupling_size_MHz": 20.6, "highest_NQR_line_MHz": 10.3}}}, "structure": {"cell": {"a": 4.298, "c": 5.556}, "sites": [["Sr", "1a", 0, 0, 0], ["In", "1b", "1/3", "2/3", 0.4421], ["As", "1c", "2/3", "1/3", 0.6719]], "relaxed_in": "r²SCAN+rVV10", "starting_structure": "a calculated one from the Alexandria database"}, "ground_state": {"method": "r²SCAN+rVV10", "program": "dft", "energy_above_hull_meV_per_atom": 97, "magnetic_order": "none"}, "notes_on_the_results": {"notes": ["By Löwdin's projections, As's p orbital along the axis of Vzz holds 1.30 electrons, and the two across it 1.24 each on average. These counts move charge from anions to cations, so they compare only between sites with like neighbours, and to about 0.03 electron. In our tests an imbalance of under 0.2 electron followed the gradient poorly.", "The remaining notes are on the crystal's structure and ground state.", "Another structure of this formula, one from Alexandria in space group Pnma, lies 83 meV per atom below the crystal.", "At its size, the gap in r²SCAN+rVV10 is typically 20 to 40% too narrow, by our tests, and can be under half the real one."]}, "run_times": {"this_property": ["r²SCAN+rVV10 single point with electric field gradients (3 atoms, 525 k-points): 15 s on 4 vCPUs (Intel Xeon).", "r²SCAN+rVV10 single point (3 atoms, 525 k-points): 14 s on 4 vCPUs (Intel Xeon).", "Together these used 1.9 vCPU-minutes."]}}